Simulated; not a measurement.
{"material": "amorphous SiO₂/largely crystalline HfO₂ with an oxide layer of Sr, at 3.6×10¹⁴ cations/cm²", "family": "thinner and thicker dipole layers between amorphous silica and largely crystalline hafnia", "design": {"dopant": "Sr", "codopant": null, "share": 50, "cations": 4}, "added_cations_1e14_per_cm2": {"Sr": 3.63}, "method": "Learned potentials made this structure. NEP89 quenched the two films, and PET-MAD relaxed them, and then, with every mass set to 25 u, melted the middle of the stack at 5000 K, held it at 3200 K for 4.5 ps, cooled it to 1400 K in 9 ps and then to 100 K, and relaxed it. r²SCAN at 500 eV (PAW, Γ point, dipole correction) then relaxed it for up to 12 steps, towards 0.12 eV/Å. Atoms tagged 0 stayed where the potentials put them, and those tagged 2 moved as one body. The undoped stacks' and crystalline oxides' values were calculated beforehand in the DFT code, with the same PAW files. A threshold shift is the vacuum step of a blank, which is the same stack with a layer of HfO₂, less this stack's. The blank's layer has as many cations as this one. What HSE06 adds to the blank is taken from a blank with eight. No cell was tested for whether bonds still join the silica to the hafnia.", "check_against_measurements": "At this dose the method failed its check. With La, Al and Y, mean shifts from the blank were 0.165 V off, where predicting no shift gives 0.166, though the three came out in the measured order. From the stack with no layer, which wasn't the check's zero, they were 0.05 V off. The measured values were interpolated or scaled from other doses, and the other elements and quantities are unchecked at this one. Measured with Sr alone, in other stacks: the most negative of five caps of unknown dose (Kirsch et al., Applied Physics Letters, 2008), whose shifts were 0.25 to 0.6 V in size (Sivasubramani et al., VLSI Symposium 2007).", "limits": "There is no silicon channel, gate metal or fixed charge, and the layer was put at the interface by hand. The potentials have no explicit long-range electrostatics. PET-MAD's energies favour large dipoles more than r²SCAN's do, so it probably exaggerates differences between layers. The slab's free faces can set its gap. The melt's height is fixed by an assumed volume for each oxide, which the added thickness mostly repeats.", "note": "This is one small glass. Its step scatters from glass to glass by 0.6 to 1.2 V, depending on the layer, so only the mean of many is a prediction. A state's shares are as the DFT code divides it among the atoms, and another division would give other shares.", "zero_of_the_shifts": "The blank only adds HfO₂ to HfO₂, which should shift nothing, yet its vacuum step lies 0.21 ± 0.05 V from that of the stack with no layer, for an unknown cause. So the zero of these shifts is unsure by about that much, and those from the blank were mostly more negative than the measured ones.", "threshold_shift_of_all_cells_V": {"mean": -0.639, "standard_error": 0.076, "cells": 128, "mean_from_the_stack_with_no_layer": -0.425}, "r2SCAN": {"vacuum_step_hafnia_less_silica_eV": -0.171, "slab_gap_eV": 3.939, "highest_filled_state_shares": {"Si": 0.0, "O": 0.95, "Hf": 0.05, "Sr": 0.0}, "lowest_empty_state_shares": {"Si": 0.15, "O": 0.61, "Hf": 0.18, "Sr": 0.06}, "threshold_shift_V": -1.01, "largest_force_left_eV_per_angstrom": 0.079, "dopants": {"Sr": {"effective_coordination_number": 4.78, "oxygen_bond_angstrom": 2.473, "share_of_its_oxygens_on_Si": 0.5, "share_of_its_oxygens_on_Hf": 0.69}}, "Si_O_Si_bridges": 44, "oxygens_on_one_Si": 8, "O_O_bonds": 0}, "structure_from_the_learned_potentials": {"cell_angstrom": [10.5, 10.5, 28.0], "elements": "Si O O O O O O O O O Si Si O Si O O O O O Si O O Si Si Si O O Si O O O O O Si Si Si Si O O O Si O Si O O Si O Si O O O O O O O Si Si O O Si O Si Si O O Si O O O O O Si Hf Hf O Hf Hf O O O Hf O Hf O O O O O O O O O O O Hf Hf O O O O O O O O O O O Hf O O O Hf O Hf Hf O Hf O O Hf O Hf Hf O O Hf O O Hf O O Hf Hf O Hf O O O Hf O Hf O O Hf O O O Sr Sr Sr O Sr", "tags": "01001000000011111010000110011010001111010101011010101011001001100001111011121212221222222221112211222112122112121211121212221112211121211112122111111111", "positions_angstrom": [[1.001, 0.464, 6.443], [2.642, 7.777, 11.291], [0.733, 9.462, 5.816], [10.414, 1.648, 6.101], [2.863, 10.479, 11.903], [9.079, 9.995, 8.78], [3.467, 5.588, 7.655], [7.79, 6.24, 5.455], [2.524, 7.428, 5.83], [0.857, 7.606, 7.767], [3.625, 1.691, 6.906], [9.263, 5.832, 6.037], [8.155, 4.113, 12.679], [3.715, 1.416, 11.889], [3.437, 0.712, 15.137], [5.808, 5.23, 12.387], [6.658, 6.362, 14.776], [1.061, 4.887, 8.004], [1.204, 9.372, 10.059], [0.24, 6.236, 8.397], [2.949, 3.075, 7.393], [9.174, 3.035, 8.134], [0.988, 7.881, 6.165], [5.562, 6.371, 13.562], [1.809, 3.798, 11.19], [4.939, 6.402, 5.506], [7.831, 2.153, 6.076], [9.645, 2.091, 11.22], [0.418, 6.497, 10.02], [4.55, 7.909, 7.587], [4.645, 1.451, 10.551], [6.599, 3.22, 8.134], [0.977, 0.293, 8.048], [2.572, 4.368, 8.267], [7.314, 4.997, 11.682], [0.126, 10.384, 9.323], [1.29, 6.826, 11.398], [7.372, 9.05, 10.679], [10.41, 6.859, 5.445], [4.746, 1.58, 13.106], [3.802, 6.824, 6.622], [8.293, 2.344, 10.322], [9.294, 2.764, 6.511], [7.462, 4.655, 10.069], [5.089, 1.95, 6.239], [6.656, 7.673, 11.207], [2.65, 3.977, 9.818], [7.906, 3.385, 9.111], [0.214, 3.442, 11.212], [3.947, 0.714, 8.14], [3.76, 3.193, 15.008], [9.305, 6.053, 7.661], [0.065, 1.106, 10.316], [6.349, 5.993, 7.616], [1.824, 5.302, 11.866], [4.627, 1.791, 14.728], [7.565, 9.588, 9.11], [6.233, 4.165, 5.68], [0.456, 7.383, 12.66], [6.339, 5.727, 6.01], [6.504, 0.295, 8.885], [4.891, 0.357, 9.369], [2.699, 9.318, 10.728], [2.498, 0.951, 5.995], [7.126, 8.416, 8.091], [6.422, 2.822, 6.547], [9.533, 4.225, 5.785], [7.838, 6.611, 11.644], [5.764, 7.158, 9.942], [2.62, 2.639, 12.005], [4.122, 9.496, 9.922], [5.906, 7.376, 8.322], [1.646, 3.014, 18.548], [8.753, 2.799, 18.402], [0.062, 4.246, 18.736], [8.786, 7.059, 22.127], [5.254, 8.165, 18.341], [1.782, 8.314, 20.542], [3.723, 9.474, 18.878], [1.786, 0.339, 20.737], [3.535, 9.726, 21.026], [5.285, 8.314, 20.544], [7.317, 5.507, 16.634], [0.038, 5.91, 22.55], [3.535, 3.103, 22.497], [8.785, 5.587, 20.74], [0.035, 8.349, 22.499], [5.284, 3.063, 20.541], [7.031, 3.102, 22.496], [7.034, 8.352, 22.502], [3.536, 0.663, 22.551], [0.348, 1.037, 15.29], [3.533, 3.978, 18.914], [8.523, 1.206, 16.928], [3.535, 4.474, 21.026], [0.035, 9.724, 21.028], [0.369, 3.73, 14.961], [5.235, 9.47, 16.751], [0.036, 3.101, 22.495], [7.034, 0.662, 22.555], [1.786, 3.064, 20.541], [6.994, 9.526, 18.763], [5.515, 4.509, 16.702], [3.536, 5.912, 22.553], [1.715, 6.296, 15.764], [8.784, 8.314, 20.544], [5.287, 0.338, 20.736], [10.489, 0.095, 17.071], [9.176, 6.086, 15.382], [5.284, 5.588, 20.737], [1.999, 4.055, 16.825], [7.035, 9.725, 21.03], [1.711, 9.466, 16.559], [1.787, 7.059, 22.124], [5.38, 3.284, 18.425], [4.144, 6.799, 17.371], [6.606, 0.539, 17.278], [8.784, 0.338, 20.741], [2.082, 1.511, 17.265], [5.286, 1.81, 22.124], [7.035, 7.124, 17.752], [8.785, 1.81, 22.126], [5.285, 7.06, 22.126], [7.034, 5.913, 22.55], [4.756, 1.489, 17.657], [3.37, 10.411, 17.133], [6.941, 1.897, 18.72], [0.036, 0.662, 22.551], [1.786, 1.811, 22.124], [9.818, 6.616, 17.893], [10.298, 9.546, 18.858], [0.108, 5.311, 16.625], [7.034, 4.475, 21.026], [10.477, 1.722, 18.472], [0.036, 4.475, 21.025], [7.103, 4.408, 18.825], [8.709, 4.003, 16.759], [9.403, 1.49, 12.638], [8.853, 8.228, 18.354], [1.788, 5.589, 20.734], [1.78, 2.406, 15.406], [3.531, 8.353, 22.496], [8.784, 3.064, 20.542], [3.56, 5.41, 16.114], [5.832, 7.798, 12.65], [6.103, 1.513, 15.369], [4.107, 6.328, 14.3], [8.463, 8.108, 14.404], [2.202, 8.255, 14.446], [10.147, 5.133, 13.263], [9.07, 9.146, 16.527], [8.628, 2.291, 14.638]]}, "structure_after_r2SCAN": {"cell_angstrom": [10.5, 10.5, 28.0], "elements": "Si O O O O O O O O O Si Si O Si O O O O O Si O O Si Si Si O O Si O O O O O Si Si Si Si O O O Si O Si O O Si O Si O O O O O O O Si Si O O Si O Si Si O O Si O O O O O Si Hf Hf O Hf Hf O O O Hf O Hf O O O O O O O O O O O Hf Hf O O O O O O O O O O O Hf O O O Hf O Hf Hf O Hf O O Hf O Hf Hf O O Hf O O Hf O O Hf Hf O Hf O O O Hf O Hf O O Hf O O O Sr Sr Sr O Sr", "tags": "01001000000011111010000110011010001111010101011010101011001001100001111011121212221222222221112211222112122112121211121212221112211121211112122111111111", "positions_angstrom": [[1.001, 0.464, 6.443], [2.672, 7.779, 11.228], [0.733, 9.462, 5.816], [10.414, 1.648, 6.101], [2.886, 10.506, 11.849], [9.079, 9.995, 8.78], [3.467, 5.588, 7.655], [7.79, 6.24, 5.455], [2.524, 7.428, 5.83], [0.857, 7.606, 7.767], [3.625, 1.691, 6.906], [9.263, 5.832, 6.037], [8.064, 4.068, 12.598], [3.707, 1.457, 11.816], [3.462, 0.779, 14.874], [5.742, 5.259, 12.257], [6.633, 6.386, 14.613], [1.061, 4.887, 8.004], [1.21, 9.386, 10.057], [0.24, 6.236, 8.397], [2.949, 3.075, 7.393], [9.174, 3.035, 8.134], [0.988, 7.881, 6.165], [5.513, 6.395, 13.448], [1.772, 3.808, 11.182], [4.939, 6.402, 5.506], [7.831, 2.153, 6.076], [9.632, 2.072, 11.173], [0.397, 6.508, 10.004], [4.55, 7.909, 7.587], [4.593, 1.517, 10.456], [6.599, 3.22, 8.134], [0.977, 0.293, 8.048], [2.572, 4.368, 8.267], [7.252, 4.993, 11.621], [0.125, 10.386, 9.319], [1.305, 6.855, 11.35], [7.382, 9.041, 10.663], [10.41, 6.859, 5.445], [4.827, 1.678, 12.932], [3.802, 6.824, 6.622], [8.267, 2.334, 10.299], [9.294, 2.764, 6.511], [7.476, 4.68, 10.017], [5.089, 1.95, 6.239], [6.648, 7.673, 11.172], [2.631, 3.964, 9.814], [7.906, 3.385, 9.111], [0.172, 3.449, 11.196], [3.947, 0.714, 8.14], [3.781, 3.265, 14.814], [9.305, 6.053, 7.661], [0.09, 1.161, 10.238], [6.349, 5.993, 7.616], [1.8, 5.323, 11.825], [4.652, 1.877, 14.546], [7.565, 9.588, 9.11], [6.233, 4.165, 5.68], [0.456, 7.459, 12.565], [6.339, 5.727, 6.01], [6.504, 0.295, 8.885], [4.899, 0.369, 9.356], [2.721, 9.332, 10.696], [2.498, 0.951, 5.995], [7.126, 8.416, 8.091], [6.422, 2.822, 6.547], [9.533, 4.225, 5.785], [7.822, 6.601, 11.622], [5.758, 7.141, 9.923], [2.566, 2.636, 12.0], [4.156, 9.498, 9.907], [5.906, 7.376, 8.322], [1.635, 3.036, 18.263], [8.756, 2.814, 18.128], [0.053, 4.27, 18.452], [8.784, 7.106, 21.824], [5.242, 8.206, 18.066], [1.78, 8.36, 20.24], [3.717, 9.528, 18.59], [1.784, 0.386, 20.434], [3.533, 9.772, 20.724], [5.283, 8.36, 20.242], [7.319, 5.526, 16.462], [0.036, 5.956, 22.248], [3.533, 3.149, 22.195], [8.783, 5.634, 20.438], [0.033, 8.396, 22.196], [5.282, 3.11, 20.238], [7.029, 3.148, 22.194], [7.033, 8.399, 22.199], [3.534, 0.709, 22.248], [0.343, 1.104, 15.039], [3.525, 4.042, 18.585], [8.519, 1.213, 16.683], [3.534, 4.521, 20.723], [0.033, 9.771, 20.726], [0.375, 3.792, 14.641], [5.235, 9.501, 16.466], [0.034, 3.148, 22.193], [7.032, 0.709, 22.253], [1.784, 3.111, 20.238], [6.996, 9.577, 18.491], [5.51, 4.547, 16.448], [3.534, 5.958, 22.251], [1.698, 6.346, 15.592], [8.782, 8.36, 20.242], [5.285, 0.385, 20.434], [10.49, 0.13, 16.811], [9.154, 6.134, 15.162], [5.282, 5.635, 20.435], [1.936, 4.067, 16.543], [7.033, 9.771, 20.728], [1.712, 9.52, 16.289], [1.785, 7.106, 21.822], [5.367, 3.316, 18.137], [4.136, 6.82, 17.156], [6.607, 0.571, 17.041], [8.782, 0.384, 20.439], [2.088, 1.546, 16.983], [5.284, 1.856, 21.822], [7.015, 7.183, 17.506], [8.783, 1.857, 21.823], [5.283, 7.106, 21.824], [7.032, 5.96, 22.248], [4.738, 1.528, 17.395], [3.373, 10.461, 16.858], [6.932, 1.947, 18.449], [0.034, 0.709, 22.249], [1.784, 1.858, 21.822], [9.741, 6.626, 17.659], [10.303, 9.576, 18.57], [0.089, 5.35, 16.395], [7.032, 4.522, 20.723], [10.48, 1.752, 18.196], [0.034, 4.522, 20.723], [7.11, 4.46, 18.514], [8.719, 4.01, 16.486], [9.349, 1.357, 12.523], [8.832, 8.273, 18.09], [1.786, 5.636, 20.432], [1.765, 2.456, 15.108], [3.529, 8.4, 22.194], [8.782, 3.11, 20.24], [3.522, 5.405, 15.943], [5.787, 7.83, 12.565], [6.124, 1.596, 15.178], [4.055, 6.347, 14.144], [8.432, 8.152, 14.204], [2.206, 8.27, 14.28], [10.021, 5.238, 13.072], [9.068, 9.183, 16.26], [8.611, 2.349, 14.454]]}, "run_times": ["melt and quench of 2 cells with the learned potential PET-MAD, 64 runs (152 atoms): 2,214 to 6,472 s each on 4 vCPUs (AMD EPYC, Intel Xeon).", "r²SCAN relaxation, 128 runs (152 atoms): 79 to 532 s each on 16 vCPUs (AMD EPYC, Intel Xeon).", "HSE06 single point, 4 runs (152 atoms): 392 to 471 s each on 16 vCPUs (AMD EPYC)."]}